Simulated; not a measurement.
{"step": "Al(CH3)BrCl* → Al(CH3)Br* + Cl*", "face": "D0₂₃-ZrAl₃(110)", "about": "Part of a network of reactions for the thermal atomic layer deposition of ZrAl3 on itself. The slab was cut from the crystal at rev-vdW-DF2's lattice (a = 4.007, c = 17.296 Å), and is 8.6 Å thick, with its lowest 57% of atoms held and Al outermost. In rev-vdW-DF2 it had the lowest surface energy of 26 endings of 5 low-index faces that aren't polar, each in its smallest cell, at chemical potentials midway between those of the film's equilibria with its two neighbouring solids. In rev-vdW-DF2's tests of this slab with Cl, CO and an adatom, a finer k-mesh than the energies' moved an energy of adsorption by up to 0.03 eV (1.9%), a wider cell (where the site was the same) by 0.01 eV (0.7%), and more held layers by 0.05 eV (3.6%), where the percentages are of those energies' mean size. The film is taken to be this form of the crystal, though it may grow in another, or be amorphous.", "method": "Plane-wave PAW DFT in our DFT code. rev-vdW-DF2 made the structures and vibrations, from starts that learned potentials proposed, and r²SCAN+rVV10, optB88-vdW and RPBE are single points on those structures. optB88-vdW is close kin to rev-vdW-DF2, so their agreement shows little, and RPBE has no dispersion, so it binds large fragments too weakly. A star marks what is adsorbed. Each fragment is alone in its cell on a clean face, where a film that grows is crowded and rough. Energies are electronic, with no zero-point energy unless they say so. The slab is Al66Zr18, with its lowest 48 atoms held, in a cell of 1.47 nm² by 25 Å, with a dipole correction. Its k-mesh is 2×2 shifted for structures and 3×3 shifted for energies, which are extrapolated from a Gaussian smearing of 0.2 eV. Each energy had a search for lower electronic states. rev-vdW-DF2's also tested for a magnet, and the other methods have spin only where it found one. Wavenumbers are with the slab held still, so by the reduced mass the stretch of a bond to one of its atoms is too low, by up to about half where that atom is much the lighter. Reactants and products are each at their lowest found, and apart, from runs that aren't among those timed here. Free molecules and solids were relaxed in rev-vdW-DF2 too, in cells and meshes of their own, and each method has one cutoff for them and the slab. Atoms count as bonded within 1.22 times the sum of their covalent radii plus 0.1 Å, and hollows of different stacking aren't told apart.", "search": "The learned potential PET-MAD began 18 scans and 40 guesses with the bonds half made, and refined the lowest, which it also tried at 24 other places. Another learned potential climbed from 32 copies of the lowest tops. DFT tried 4 of the lowest paths, and a lower one may exist. Moves between sites and conformers are taken to be faster than the step. One calculator jumped between all these structures, which is the likely cause of any warning on its trajectory's energy.", "known_errors": ["Against 15 barriers of small molecules on Ru, Rh, Ir and NiAl, derived from measurements (three are those of functionals that match molecular beams, one of them RPBE), the mean absolute error was 0.41 eV (46% of the mean size) in rev-vdW-DF2, 0.50 (55%) in r²SCAN+rVV10, 0.35 (39%) in optB88-vdW and 0.16 (18%) in RPBE. On average rev-vdW-DF2 put the 7 from the gas 0.56 eV (77%) too low, the 5 splittings on the surface 0.29 eV (31%) too low and the 3 recombinations 0.28 eV (22%) too high. In rev-vdW-DF2, 29 differences between them of over 0.2 eV (0.87 on average) were 58% off, and 86% had the right sign. So rev-vdW-DF2 missed our pass mark (0.2 eV and 25%, with differences under 50% off and 85% right in sign). RPBE met it. Trends between faces are barely tested. No measured case had a halogen, a precursor or a large ligand, or was on Mo or a silicide.", "In all 26 whole reactions that were checked against tabulated enthalpies (of metal halides, carbonyls and RuO₄), all four methods put the way from the gaseous precursor to the film too far uphill, by a mean 1.6 to 1.9 eV a molecule (47% to 57% of the mean size). Their spread doesn't show this error, and how it's shared among the steps is unknown.", "A random 162 steps were searched again on PET-MAD alone, about three times as hard and from another seed. In rev-vdW-DF2 its top was over 0.1 eV lower (about 14% of a typical barrier) in 24, and that much higher in 11. Only 10 of the lower ones were converged saddles that lead to the products, and those were at most 0.5 eV lower.", "As a test of the program alone, VASP made r²SCAN+rVV10 single points on the same structures for 1099 steps of smaller fragments without spin. Its barriers differed from our DFT code's by a mean 0.004 eV (0.6% of their mean size), and by at most 0.03."], "outcome": "The top is a saddle that was converged on DFT's forces, with a negative curvature along its mode. DFT relaxations from its two sides gave the structures before and after it. Those could stop at 0.05 eV/Å, so either may be a shelf and no true minimum.", "top_above_the_reactants_eV": {"rev-vdW-DF2": 0.14, "r²SCAN+rVV10": 0.16, "optB88-vdW": 0.15, "RPBE": 0.13, "range": "0.03 eV, 21% of their mean size (0.02 eV without RPBE)"}, "top_above_the_free_molecule_eV": {"rev-vdW-DF2": -1.85, "r²SCAN+rVV10": -1.93, "optB88-vdW": -1.82, "RPBE": -1.01, "range": "0.92 eV, 56% of their mean size (0.11 eV without RPBE)", "signs": "agree"}, "reaction_energy_eV": {"rev-vdW-DF2": -0.01, "r²SCAN+rVV10": 0.0, "optB88-vdW": 0.02, "RPBE": -0.08, "range": "0.10 eV, of values near zero (0.03 eV without RPBE)", "signs": "too near zero to tell"}, "rates": {"about": "By transition-state theory, at kT/h over the highest in free energy of the top and the two sides, with no tunnelling, diffusion or count of equivalent paths. Where two fragments meet, a constant is per site, and is to be multiplied by both coverages. The adsorbate's atoms vibrate harmonically on a rigid slab, with imaginary modes and those under 50 cm⁻¹ raised to that, which understates the entropy of what is loosely bound.", "°C": [200, 300, 400], "forward": {"rev-vdW-DF2_zero_point_change_to_the_top_eV": -0.01, "rev-vdW-DF2_prefactor_over_the_top_at_300_°C_per_s": "3.0e+12", "log10_rate_constant_per_s": {"rev-vdW-DF2": [11.1, 11.3, 11.5], "r²SCAN+rVV10": [10.8, 11.1, 11.3], "optB88-vdW": [10.9, 11.2, 11.4], "RPBE": [11.2, 11.4, 11.6], "range": [0.4, 0.3, 0.3], "range_without_RPBE": [0.3, 0.2, 0.2]}}, "backward": {"rev-vdW-DF2_zero_point_change_to_the_top_eV": 0.0, "rev-vdW-DF2_prefactor_over_the_top_at_300_°C_per_s": "2.1e+12", "log10_rate_constant_per_s": {"rev-vdW-DF2": [10.7, 11.0, 11.2], "r²SCAN+rVV10": [10.6, 10.9, 11.1], "optB88-vdW": [11.0, 11.2, 11.4], "RPBE": [10.1, 10.5, 10.7], "range": [0.9, 0.7, 0.7], "range_without_RPBE": [0.4, 0.3, 0.3]}}, "from_the_gas": {"about": "Of an ideal gas that is trapped at every collision, and then either leaves or takes this step, on 15 sites a nm².", "collisions_per_site_and_s_at_10_Pa": [6400.0, 5800.0, 5400.0], "log10_chance_per_collision": {"rev-vdW-DF2": [0.0, 0.0, 0.0], "r²SCAN+rVV10": [0.0, 0.0, 0.0], "optB88-vdW": [0.0, 0.0, 0.0], "RPBE": [0.0, 0.0, 0.0], "range": [0.0, 0.0, 0.0], "range_without_RPBE": [0.0, 0.0, 0.0]}}}, "in_rev-vdW-DF2": {"apart": {"Al(CH3)BrCl*": "Al to 4 Al and 1 Zr; Br to 1 Al; Cl to 1 Al", "Al(CH3)Br*": "Al to 4 Al and 1 Zr; Br to 1 Al", "Cl*": "Cl to 2 Al"}, "along_the_path": {"before": {"eV_against_the_top_on_the_structures_mesh": -0.07, "parting_Al1–Cl7_Å": 2.43, "bonded": "Al to 2 Al and 1 Zr; Br to 1 Al; Cl to 1 Al"}, "top": {"eV_against_the_top_on_the_structures_mesh": 0.0, "parting_Al1–Cl7_Å": 2.94, "bonded": "Al to 3 Al and 1 Zr; Br to 1 Al; Cl to 1 Al"}, "after": {"eV_against_the_top_on_the_structures_mesh": -0.15, "parting_Al1–Cl7_Å": 3.68, "bonded": "Al to 4 Al and 1 Zr; Br to 1 Al; Cl to 2 Al"}}, "at_the_top": {"bonds_to_the_slab_Å": {"Al1–Zr(s)": [2.83], "Al1–Al(s)": [2.88, 2.97, 3.1], "Br2–Al(s)": [2.52], "Cl7–Al(s)": [2.27]}, "own_bonds_Å": {"Al1–Br2": 2.59, "Al1–C3": 1.97, "C3–H4": 1.1, "C3–H5": 1.1, "C3–H6": 1.1}, "bader_charge_e": -1.26, "bader_charges_e": {"Al1": 1.08, "Br2": -0.81, "C3": -0.72, "H4": -0.0, "H5": 0.02, "H6": -0.01, "Cl7": -0.83}, "work_function_eV": {"clean": 4.21, "with_it": 4.48}, "d_band_centre_of_the_bonded_atoms_when_clean_eV": 1.24, "largest_move_of_a_slab_atom_Å": 0.1, "wavenumbers_cm-1": "73i 41 44 69 91 101 120 140 144 190 215 255 610 634 647 1170 1385 1391 2917 2990 3016", "structure_Å": "Al1 0.00 0.00 1.38; Br2 -0.02 -2.33 2.52; C3 -0.45 1.14 2.92; H4 -1.54 1.11 3.12; H5 0.07 0.79 3.83; H6 -0.17 2.19 2.75; Cl7 2.84 0.11 2.15; Zr(s) -0.02 -0.13 -1.45; Al(s) 2.47 -0.65 0.04; Al(s) 0.49 -2.62 0.08; Al(s) -0.62 2.50 -0.35"}}, "notes": ["No barrier was sought between the gas and its adsorbed state."], "run_times": ["a search for a fragment's poses with the learned potential PET-MAD (91 atoms): 577 s on 16 vCPUs (AMD EPYC).", "a search for a step's saddles with the learned potential PET-MAD (91 atoms): 766 s on 16 vCPUs (Intel Xeon).", "rev-vdW-DF2 search for a saddle and its ends in our DFT code, with the learned potential PET-MAD choosing the steps, 2 runs (91 atoms): 271 to 482 s each on 16 vCPUs (AMD EPYC).", "rev-vdW-DF2 relaxation of a slab in our DFT code (84 atoms): 34 s on 16 vCPUs (Intel Xeon).", "rev-vdW-DF2 single point on a slab in our DFT code, with a search for lower electronic states, 3 runs (84 to 91 atoms): 63 to 430 s each on 16 vCPUs (AMD EPYC, Intel Xeon).", "r²SCAN+rVV10 single point on a slab in our DFT code, with a search for lower electronic states, 2 runs (84 to 91 atoms): 99 to 306 s each on 16 vCPUs (AMD EPYC, Intel Xeon).", "optB88-vdW single point on a slab in our DFT code, with a search for lower electronic states, 2 runs (84 to 91 atoms): 56 to 130 s each on 16 vCPUs (AMD EPYC, Intel Xeon).", "RPBE single point on a slab in our DFT code, with a search for lower electronic states, 2 runs (84 to 91 atoms): 31 to 66 s each on 16 vCPUs (AMD EPYC, Intel Xeon).", "searches for saddles and their ends with a learned potential, and not DFT (91 atoms): 22 s on one shared H100.", "rev-vdW-DF2 force constants of an adsorbate by finite differences in our DFT code, 2 runs (91 atoms): 282 to 297 s each on 16 vCPUs (AMD EPYC, Intel Xeon)."]}